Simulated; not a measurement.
{"formula": "Mn3Au5", "space_group": "C2/m", "property": "magnetic ground state among collinear orders", "method": {"name": "r²SCAN", "program": "dft", "known_error": "On metals of V to Ni other than oxides and halides in our tests, it told rightly whether a magnet has a net moment or is an antiferromagnet in 82 of 96, made strong magnets' net moments 14% too large on average, and gave moments to 13 of 22 that have no magnetic order. Its competing phases and elements may have used any of our builds. Put on one zero, their energies agreed within 0.13 meV per atom in nine of ten, but about one magnetic run in fifty ended in another state."}, "notes": ["The moments are spins alone, and a site's is that within a sphere whose radius is about 0.4 of its atom's shortest bond.", "A label such as Mn1 counts that element's sites, in the structure's order.", "The values with spin–orbit coupling rest on a further run, with no atom moved and the spins started along c. All the others leave it out.", "Plain r²SCAN's moments in the antiferromagnetic metals that we tested were about right where the measured ones are large, but 1 to 2 μB too high where those are about 2 μB or less. Plain r²SCAN also gives moments, small or large, to many metals that have no magnetic order.", "r²SCAN's large moments on Mn made several metals' volumes over 5% too large in our tests."], "caution": "Some of these results are doubtful; see the notes after them.", "values": {"magnetic_order": "antiferromagnetic", "kind_of_order_is_decided_in_this_method": true, "net_moment_μB_per_formula_unit": 0.0, "site_moments_μB": {"Mn1": [4.14, -4.14], "Mn2": [4.28, -4.28], "Au1": [0.03, -0.03]}, "with_spin_orbit": {"sizes_of_spin_moments_μB": {"Mn": {"from": 4.13, "to": 4.28}}}, "without_it_on_the_same_k_points": {"sizes_of_spin_moments_μB": {"Mn": {"from": 4.14, "to": 4.28}}}, "list_of_orders": [{"order": "the ground state's order (spins opposed in half of the Mn1–Mn2 pairs at 3.19 Å and none of the Mn2–Mn2 pairs at 3.66 Å)", "energy_meV_per_magnetic_atom": -76}, {"order": "spins opposed in none of the Mn1–Mn2 pairs at 3.19 Å and all of the Mn2–Mn2 pairs at 3.66 Å", "energy_meV_per_magnetic_atom": -70}, {"order": "spins opposed in all of the Mn1–Mn2 pairs at 3.19 Å and all of the Mn2–Mn2 pairs at 3.66 Å", "energy_meV_per_magnetic_atom": -58}, {"order": "parallel spins", "energy_meV_per_magnetic_atom": 0}]}, "structure": {"cell": {"a": 8.595, "b": 7.232, "c": 4.335, "beta": 94.04}, "sites": [["Mn", "2a", 0, 0, 0], ["Mn", "4i", 0.2671, 0, 0.4991], ["Au", "2b", 0, 0.5, 0], ["Au", "4e", 0.25, 0.25, 0], ["Au", "4h", 0, 0.221, 0.5]], "relaxed_in": "r²SCAN", "starting_structure": "a calculated one from the Alexandria database"}, "ground_state": {"method": "r²SCAN", "program": "dft", "energy_above_hull_meV_per_atom": 53}, "notes_on_the_results": {"notes": ["By their coarse meshes of k-points, the list's energies can be several meV off.", "The crystal's relaxation began in space group Cmmm with 8 atoms in the primitive cell, and didn't keep that symmetry.", "Another structure of this formula, one from Alexandria in space group P4/mmm, lies 51 meV per atom below the crystal.", "Spins are opposed in all of the Mn1–Mn2 pairs at 3.04 Å and in none at 3.27 Å.", "This is the lowest state found from 13 collinear starts. The list's distances and energies, per Mn, are from rougher runs with fewer k-points, on the structure relaxed from parallel spins. With the two compared states relaxed and with the full k-points, this state lies 87 meV per Mn below parallel spins. The list leaves out further states, from −39 up."]}}